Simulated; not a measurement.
{"subject": "Diffusion of one Au adatom on W(110) under 1.5% of biaxial tension", "series": ["Adatoms on W(110) under 1.5% of biaxial tension, in which the adatom changes", "Au adatoms on W(110), under strain, in which the biaxial strain changes"], "substrate": "The cell has W₆₄ and one adatom, in 11.12 × 11.12 Å at 109°, and is 22.2 Å high. It was cut from the bcc crystal (a = 3.162 Å in r²SCAN+rVV10), with close-packed rows along x, and its lowest 32 atoms are held. The clean slab was relaxed in each semilocal method, also from one random shake, which found nothing lower by over 0.02 eV. No other reconstruction was tried, whatever the real face does.", "method": {"r²SCAN+rVV10": "Plane-wave PAW in the DFT code, with a cutoff of 450 eV (the middle of a smooth one), 3 × 3 k-points centred on Γ, Gaussian smearing of 0.15 eV extrapolated to zero, and a dipole correction. Sites and saddles were run without spin, unless a test of each found a lower magnetic state. Each site and saddle is converged to 0.03 eV/Å on DFT's own forces, and each saddle's DFT curvature along its path is negative or nearly zero, unless a doubt says otherwise. Forces had an SCF tolerance of 1e-6 eV an atom, which is looser than the default. Each energy had the default, and the program's search for lower electronic states.", "PBEsol": "Converged in the same way at its own lattice constant (-0.2%), with a cutoff of 420 eV. Its points began at r²SCAN+rVV10's, and it had no search of its own for other sites or paths.", "RPBE": "Converged in the same way at its own lattice constant (+1.1%), with a cutoff of 420 eV. Its points began at r²SCAN+rVV10's, and it had no search of its own for other sites or paths.", "search": "The learned potential PET-MAD-S v1.6.0 and then PET-OMat-S v1.0.0, corrected to this case's 8 r²SCAN+rVV10 points, proposed the structures. From 6 unlike places it found 1 site and traced 2 paths between sites, and 4 exchanges with one surface atom, of which DFT followed the lowest if it came within about 0.6 eV of the hops. Every energy here is DFT's, but which sites a saddle joins, and the stability of each point in other directions, rest on that corrected potential. An exchange that DFT didn't follow can still end far below the adatom's lowest site.", "left_out": "The energies have no zero-point or thermal part, and no spin–orbit coupling. The cell is neutral, and the surface has no defects but those named."}, "known_errors": ["No measurement on a strained, capped, alloyed or partly covered metal was compared. Against 87 measured barriers on flat faces, mostly of metals, r²SCAN+rVV10's median error is 26% (0.08 eV), more often too high than too low, which misses our mark of 20%. Between cases that share an adatom or a substrate and differ by over 0.1 eV, it has the right order in 169 of 186 pairs, with a mean error of 47% of the mean difference. The measurements have errors too, and those of different laboratories sometimes differ severalfold. On the 67 that all three have, the median errors are 25% in r²SCAN+rVV10, 26% in PBEsol and 19% in RPBE.", "Against 26 measured adsorption energies of metal atoms, nearly all on metals, r²SCAN+rVV10's median error is 26% (0.53 eV; always guessing the measured median gives 15%), and it binds too strongly in 21. That misses our mark of 10%.", "A harder search from other starts, begun on another potential, was made for 24 random cases of this sort. It changed none of 31 barriers by over 0.03 eV, and 2 more had a value in only one of the searches. Rearranged structures are only met by chance, and it met one over 0.1 eV below the usual search's lowest in 1 of those cases. In one its lowest site was 1.6 eV (20%) higher.", "In 15 random cases on flat metals, two more layers with a finer k-mesh and more vacuum changed barriers by a mean of 0.01 eV (2% of their mean size) and at most 0.03 eV, and adsorption energies by a mean of 0.04 eV (1% or less of their mean size) and at most 0.14 eV. In 1 case the larger cell gave no barrier. In one more the two cells' lowest sites were unlike structures, 2.8 eV apart.", "In 11 random cases on flat metals, a wider cell changed barriers by a mean of 0.01 eV (3% of their mean size) and at most 0.07 eV, and adsorption energies by a mean of 0.04 eV (1% of their mean size) and at most 0.11 eV. In one more the two cells' lowest sites were unlike structures, 1.1 eV apart."], "meanings": "An adsorption energy is from the clean slab and the free atom, and is negative where the atom binds. A barrier for hopping is the highest saddle on the lowest route that was found from the adatom's lowest site to a copy of it, less that site's energy. A structure counts as rearranged, and not as a site, if an atom of the slab has left its place, or if the adatom lies over 2 Å below where it would touch the slab from above (by covalent radii).", "energies_eV": {"barrier for hopping, in the easiest direction": {"r²SCAN+rVV10": 0.262, "PBEsol": 0.264, "RPBE": 0.189}, "adsorption energy": {"r²SCAN+rVV10": -4.272, "PBEsol": -4.195, "RPBE": -3.249}}, "agreement_between_methods": ["The barrier for hopping spans 0.075 eV among these 3 methods, or 31% of their mean size.", "The adsorption energy spans 1.023 eV among these 3 methods, or 26% of their mean size.", "They agree on the sign of each energy that more than one of them gives."], "rates_per_second": {"about": "At 25, 100, 250 and 400 °C, for crossing one copy of that saddle from the site that its barrier counts from, by transition-state theory with no tunnelling or recrossing. Every method takes r²SCAN+rVV10's prefactors, which treat the adatom alone, on a held slab, as a quantum harmonic oscillator. The prefactors haven't been checked against measurements, and an error of 0.1 eV in a barrier changes a rate 49-fold at 25 °C and 5.6-fold at 400 °C.", "hopping, in the easiest direction": {"prefactor": "9.9e11, 9.9e11, 9.9e11, 9.9e11 (from vibrations of 1.1, 1.9 and 3.5 THz at the site, and 2.0 and 3.7 THz across the saddle)", "r²SCAN+rVV10": "3.7e7, 2.9e8, 3.0e9, 1.1e10", "PBEsol": "3.4e7, 2.7e8, 2.8e9, 1.0e10", "RPBE": "6.3e8, 2.8e9, 1.5e10, 3.8e10", "fastest_over_slowest": "19, 10, 5.3, 3.6"}}, "routes_in_r²SCAN+rVV10": {"barrier for hopping, in the easiest direction": "Routes of this height span the whole plane. On the corrected potential one of them has 2 moves, of 2.1 and 0.9 Å, and advances by (0.9, -2.6) Å."}, "sites_and_saddles_in_r²SCAN+rVV10": {"lowest site": {"place": "0.3 Å from a threefold site", "nearest_neighbours_A": "2 W at 2.68, 1 W at 2.76", "height_over_the_clean_slab's_outermost_atom_A": 2.06, "most_displaced_atom_of_the_slab": "W, by 0.07 Å", "adatom's_Bader_charge_e": -0.57, "adatom's_Hirshfeld_moment_muB": 0.0, "change_in_the_work_function_eV": -0.19, "atoms_around_the_adatom_A": "Au 0.00 0.00 0.00; W 0.58 1.63 -2.05; W -1.34 -1.09 -2.05; W 1.52 -1.08 -2.03; W -2.22 1.57 -2.04; W -0.36 0.25 -4.18; W 3.36 1.57 -2.07; W -0.37 -3.69 -2.07"}, "saddle of the hop": {"energy_over_the_lowest_site_eV": 0.262, "place": "a short bridge", "nearest_neighbours_A": "2 W at 2.62", "height_over_the_clean_slab's_outermost_atom_A": 2.19, "most_displaced_atom_of_the_slab": "W, by 0.06 Å", "adatom's_Bader_charge_e": -0.52, "adatom's_Hirshfeld_moment_muB": 0.0, "change_in_the_work_function_eV": -0.21, "adatom's_rough_share_of_the_motion_along_the_path": 0.99, "atoms_around_the_adatom_A": "Au 0.00 0.00 0.00; W 1.45 -0.01 -2.18; W -1.45 0.01 -2.18; W -0.46 -2.63 -2.18; W 0.46 2.63 -2.18; W 2.32 -2.63 -2.19; W -2.32 2.63 -2.18"}}, "clean_surface": {"work_function_eV": {"r²SCAN+rVV10": 4.92, "PBEsol": 4.86, "RPBE": 4.61}, "top_layer's_d_band_centre_from_the_Fermi_level_eV": {"r²SCAN+rVV10": {"W": 0.03}}}, "free_atom": {"moment_muB": {"r²SCAN+rVV10": 1.0, "PBEsol": 1.0, "RPBE": 1.0}}, "run_times": ["r²SCAN+rVV10 relaxation of a bulk metal in the DFT code (1 atoms): 9 s on 8 vCPUs (AMD EPYC).", "r²SCAN+rVV10 relaxation of a clean slab (64 atoms): 472 s on 16 vCPUs (AMD EPYC).", "search for sites and paths on the learned potential PET-MAD-S v1.6.0 (65 atoms): 129 s on 8 vCPUs (Intel Xeon).", "r²SCAN+rVV10 single points that steer the search in the DFT code, 2 runs (65 atoms): 9 to 11 s each on one H100.", "search for sites and paths on the learned potential PET-OMat-S v1.0.0, corrected to the DFT points so far, 2 runs (65 atoms): 92 to 94 s each on 8 vCPUs (Intel Xeon).", "r²SCAN+rVV10 points that settle a minimum, and its search for lower states, in the DFT code (65 atoms): 36 s on one H100.", "r²SCAN+rVV10 points that settle a saddle, and its search for lower states, in the DFT code (65 atoms): 38 s on one H100.", "r²SCAN+rVV10 single point of a clean slab, with the search for lower states, in the DFT code (64 atoms): 1,197 s on 16 vCPUs (AMD EPYC).", "r²SCAN+rVV10 states of a free atom in the DFT code (1 atoms): 21 s on 8 vCPUs (AMD EPYC).", "r²SCAN+rVV10 single points for the adatom's vibrations in the DFT code, 2 runs (65 atoms): 22 s each on one H100.", "PBEsol relaxation of a bulk metal in the DFT code (1 atoms): 8 s on 8 vCPUs (AMD EPYC).", "PBEsol relaxation of a clean slab, 2 runs (64 atoms): 21 to 381 s each on 16 vCPUs (AMD EPYC, Intel Xeon).", "PBEsol single point of a clean slab, with the search for lower states, in the DFT code (64 atoms): 325 s on 16 vCPUs (AMD EPYC).", "PBEsol states of a free atom in the DFT code (1 atoms): 10 s on 8 vCPUs (AMD EPYC).", "PBEsol points that settle a minimum, and its search for lower states, in the DFT code (65 atoms): 24 s on one H100.", "PBEsol points that settle a saddle, and its search for lower states, in the DFT code (65 atoms): 27 s on one H100.", "RPBE relaxation of a bulk metal in the DFT code (1 atoms): 7 s on 8 vCPUs (AMD EPYC).", "RPBE relaxation of a clean slab, 2 runs (64 atoms): 24 to 1,897 s each on 16 vCPUs (AMD EPYC, Intel Xeon).", "RPBE single point of a clean slab, with the search for lower states, in the DFT code (64 atoms): 338 s on 16 vCPUs (Intel Xeon 6975P-C).", "RPBE states of a free atom in the DFT code (1 atoms): 9 s on 8 vCPUs (AMD EPYC).", "RPBE points that settle a minimum, and its search for lower states, in the DFT code (65 atoms): 25 s on one H100.", "RPBE points that settle a saddle, and its search for lower states, in the DFT code (65 atoms): 28 s on one H100."]}